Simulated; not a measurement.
{"formula": "K2BaRuO4", "space_group": "I-4m2", "property": "electric field gradients and quadrupole couplings", "method": {"name": "r²SCAN", "program": "dft", "known_error": "In our tests on 74 crystals, none a known magnet or with a U, 83 quadrupole couplings lay typically 10% from the measured ones, but small ones can be far off, and in four salts with nearly degenerate d orbitals Fe's Mössbauer splittings were mostly 1.6 to 3 times too large."}, "notes": ["The gradients are for atoms at rest. Vzz is the tensor's principal value of largest size. A coupling is the size of eQVzz/h, for the isotope's tabulated quadrupole moment Q (Stone, IAEA, INDC(NDS)-0833, 2021). A site's number counts its element's sites in the structure's order.", "The gradients are those of the magnetic state, whose order, uneven filling of the orbitals or slight distortion can give a site a gradient or an asymmetry that the structure's symmetry forbids. Where it makes a site's atoms differ, the largest is given. An NQR line leaves out the hyperfine field of that order, which would split it.", "The remaining notes are on the crystal's structure and ground state.", "r²SCAN can choose the wrong magnetic order, or give one to a crystal that really has none."], "caution": "The crystal's structure or ground state is in some doubt; see the notes after the results.", "values": {"sites": {"K1": {"Vzz_1e21_V_per_m2": 1.21, "asymmetry": 0.0, "Vzz_axis": "along c", "isotope": "39K", "quadrupole_coupling_size_MHz": 1.77, "highest_NQR_line_MHz": 0.886}, "K2": {"Vzz_1e21_V_per_m2": 5.23, "asymmetry": 0.0, "Vzz_axis": "along c", "isotope": "39K", "quadrupole_coupling_size_MHz": 7.63, "highest_NQR_line_MHz": 3.81}, "Ba": {"Vzz_1e21_V_per_m2": 1.7, "asymmetry": 0.0, "isotope": "137Ba", "quadrupole_coupling_size_MHz": 9.72, "highest_NQR_line_MHz": 4.86}, "Ru": {"Vzz_1e21_V_per_m2": 1.23, "asymmetry": 0.0, "isotope": "101Ru", "quadrupole_coupling_size_MHz": 13.6, "highest_NQR_line_MHz": 4.09}, "O": {"Vzz_1e21_V_per_m2": -1.12, "asymmetry": 0.56, "isotope": "17O", "quadrupole_coupling_size_MHz": 0.694, "highest_NQR_line_MHz": 0.198}}}, "structure": {"cell": {"a": 6.279, "c": 7.07}, "sites": [["K", "2a", 0, 0, 0], ["K", "2c", 0, 0.5, 0.25], ["Ba", "2b", 0, 0, 0.5], ["Ru", "2d", 0, 0.5, 0.75], ["O", "8h", 0.2882, 0.7882, 0.25]], "relaxed_in": "r²SCAN", "starting_structure": "a calculated one from the Alexandria database"}, "ground_state": {"method": "r²SCAN", "program": "dft", "energy_above_hull_meV_per_atom": 52, "magnetic_order": "ferromagnetic"}, "notes_on_the_results": {"notes": ["The remaining notes are on the crystal's structure and ground state.", "Without a U, the gap in r²SCAN of a compound with moments on an open d shell can be several times too narrow.", "The ground state leaves out spin–orbit coupling, which is strong on Ru, and can change or remove the moments, and with them the order and any gap."]}, "run_times": {"this_property": ["r²SCAN single point with electric field gradients (8 atoms, 432 k-points, spin-polarised): 41 s on 4 vCPUs (Intel Xeon)."]}}